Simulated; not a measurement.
{"subject": "A step of wet etching: the Si–N bond of Si(NH₂)F₂–N(SiH₃)₂, attacked in water by HF₂⁻ with NH₄⁺, with 3 further water molecules", "context": "The cluster is a free molecule that stands for one site of silicon nitride, with no lattice to hold it. The etchant is met in buffered HF. Clusters and etchants are crossed systematically, so this needn't be a workable etch, and one step's rate isn't a film's etch rate.", "cluster_smiles": "N[Si:1](F)(F)[N:2]([SiH3])[SiH3]", "etchant_smiles": "[F-:3].F.[NH4+]", "numbered_atoms": "1 is the centre, 2 leaves it, and 3 or an atom like it attacks. Protons on N, O, S and halogens are free to move, so the names are of the starting forms.", "total_charge": 0, "method": {"search": "A learned potential (OrbMol-v2), with a correction for the solvent that we fitted to DFT, searched at random for the complexes, intermediates and saddles, with protons passing directly or by way of the other molecules. It kept only paths on which the named etchant breaks the named bond, though a water may bind the centre too, and which leave the cluster's other bonds whole. So an attack by another of the molecules, on another bond or on a capping group may be faster. Most of that search ran on a quicker network that we taught to copy the potential, which then refined the lowest. All structures are closed shells, so no path by way of radicals, or of the solid's own electrons and holes, was searched.", "structures_and_vibrations": "B3LYP-D4 in PySCF, in a C-PCM continuum of water with SMD's radii (but at least 2 Å for metals), then converged the lowest candidates, followed each saddle downhill to both its ends by relaxations in short steps, and gave the vibrations, by differences of its forces. Its basis is def2-SVP on H to F, and def2-TZVP on heavier atoms without the main groups' f functions, with diffuse functions on N, chalcogens and halogens. Every structure, vibration and energy here is from DFT or beyond. ", "energies": "Final energies are single points by PySCF, in the def2-TZVPD basis with density fitting, in SMD's continuum of water at 25 °C, with SMD18's radii for Br and I and at least 2 Å for each metal. Elements past Kr have def2's scalar-relativistic core potentials, and there is no other relativity, no spin–orbit coupling and no counterpoise correction. The second continuum is C-PCM, with 1.2 times the van der Waals radii (1.32 Å for H, and at least 2.4 Å for metals) and no surface tensions. The values in a vacuum are on the same structures. There most ions with two or more negative charges don't bind their last electrons, which only the basis holds in. CCSD(T) is a composite estimate of its basis limit in a vacuum, with ωB97M-V's solvation energy added: Hartree–Fock in quadruple zeta, MP2's correlation extrapolated from triple and quadruple zeta (both by PySCF), and Psi4's DLPNO-CCSD(T) less its local MP2 in triple zeta, with its normal cut-offs, but for a tight one on pairs and looser ones on triples. The bases are jun-cc-pV(n+d)Z for H, B to F and Al to Cl, cc-pwCVnZ for the d block, and aug-cc-pwCVnZ less its highest diffuse shell for the heavier p block, with core potentials from Cu on. The d block's outer cores and the heavier p block's d shells are correlated, and other cores are frozen. On 14 small reactions of ours, the local approximation was 0.014 eV (0.6% of their mean size) from canonical CCSD(T) on average, and at most 0.04 eV (3%), and bound every complex a little too weakly.", "charges_and_bond_orders": "Charges, Wiberg's bond orders (both in intrinsic atomic orbitals) and frontier levels are ωB97M-V's in SMD. Atoms are numbered by their lines in that point's own structure, and angles are in degrees.", "free_energies": "A free energy adds to each method's energy the zero-point and thermal terms of a rigid rotor and harmonic oscillator, with Grimme's free-rotor entropy for soft modes, at 1 mol/L. Each state is the lowest arrangement that was found for it, with no symmetry number or entropy of conformers, so values are for one bond. Changes of conformer and of hydrogen bonds, the moves of protons away from an intermediate's centre or within the reactants' and products' complexes, and a metal's uptake of water are all taken to be fast.", "barriers_and_rates": "The barrier is the largest rise in free energy along the path, from the separate reactants, their complex, or any intermediate that is reached before that rise's top. B3LYP-D4, with estimated thermal terms, judges which minima off the path are so reached. But where such a minimum seemed deep enough to raise the barrier, and its way in lay within about 30 kJ/mol of that top, ωB97M-V at 25 °C settles it for all methods. Every method's barrier is along the path that is lowest by ωB97M-V, which needn't be its own lowest. Rates are Eyring's, with no tunnelling or recrossing. The continuum is that of pure water at 25 °C at every temperature, which is a rough stand-in for a hot or concentrated bath, and its own entropy is counted in the energy. Bringing molecules together costs a gas's entropy here, so a barrier from the separate reactants probably grows too fast with temperature, by roughly 15 kJ/mol in 100 K, and these rates give no reliable activation energy."}, "known_errors": "These calculations missed their check against measurements, in every method. On 31 measured rates of molecules in water, ωB97M-V's barriers are 13 kJ/mol (17%) off on average, which is over a hundredfold in rate. It orders 49 of 53 clearly different pairs of molecules' rates rightly, but its differences are about as far off as the measured ones are large. Against 19 etch rates of Si, Ge and their compounds, each taken as one site's barrier, it's 27 kJ/mol (30%) off, and orders only 16 of 21 clear pairs rightly, so it doesn't predict selectivities. Its 22 activation energies are 30 kJ/mol (51%) too low on average. No molecule tested an oxidation, fluoride's attack on Si, or any bond of Si or Ge but Si–O, and nothing tested HfO₂, ZrO₂, a low-k film or any III–V compound but AlN. For Si–N bonds, ωB97M-V's barriers are 38 kJ/mol (40%) too low on average against six etch rates of silicon nitride, and they wrongly make it faster than silica in dilute HF. In our own tests, three new searches in place of the one, with an earlier and less thorough way of following them up, moved 102 barriers by 4 kJ/mol (6%) on average, 13 of them by over 10, and by at most 26. Converging and vibrating the structures again in a triple-zeta basis on every atom moved 21 smaller cases' barriers by 1.2 kJ/mol (1.4%) on average, and by at most 4. The forces leave out the grid's response. Adding it, on a finer grid, moved 34 structures' free energies by 0.3 kJ/mol on average (0.4% of a typical barrier), and by at most 3.", "separate_reactants": {"about": "The zero of every level is the cluster alone at 1 mol/L, and the etchant together with its waters at 1 mol/L, each in the continuum. That leaves out the coming together of HF₂⁻ and NH₄⁺ from a dilute bath, whose free energy is +11 kJ/mol by ωB97M-V at 1 mol/L, from three waters round each.", "cluster": {"centre": "Si2", "centre's_charge": 1.95, "centre's_neighbours": [{"atoms": "Si2–N5", "group": "N(Si)(Si), which leaves", "length_ang": 1.698, "bond_order": 0.79, "charge": -1.35, "hydrogen_bonds_accepted": 0}, {"atoms": "Si2–N1", "group": "NH₂", "length_ang": 1.677, "bond_order": 0.87, "charge": -1.05, "hydrogen_bonds_accepted": 0, "angle_from_the_leaving_atom": 112}, {"atoms": "Si2–F3", "group": "F", "length_ang": 1.615, "bond_order": 0.62, "charge": -0.58, "hydrogen_bonds_accepted": 0, "angle_from_the_leaving_atom": 108}, {"atoms": "Si2–F4", "group": "F", "length_ang": 1.611, "bond_order": 0.63, "charge": -0.58, "hydrogen_bonds_accepted": 0, "angle_from_the_leaving_atom": 113}], "highest_filled_eV": -10.214, "lowest_empty_eV": 0.811}, "etchant_with_its_waters": {"molecules": "HF₂⁻ + NH₄⁺ + 3 H₂O", "highest_filled_eV": -11.541}}, "mechanism": "associative: the centre takes a new group, and the bond breaks afterwards", "lowest_path_found": [{"point": "the reactants' complex", "molecules": "Si₃H₈N₂F₂ + HF₂⁻ + NH₄⁺ + 3 H₂O", "free_energy_at_25_C_kJ_per_mol": {"ωB97M-V": 32.8, "PBE0-D3(BJ)": 27.4, "r²SCAN-D4": 28.0, "LC-ωPBE-D3(BJ)": 31.7, "ωB97M-V in C-PCM": 35.3}, "energy_without_thermal_terms_by_ωB97M-V_kJ_per_mol": -26.2, "centre": "Si2", "centre's_charge": 1.95, "centre's_neighbours": [{"atoms": "Si2–N5", "group": "N(Si)(Si), which leaves", "length_ang": 1.697, "bond_order": 0.79, "charge": -1.35, "hydrogen_bonds_accepted": 0}, {"atoms": "Si2–N1", "group": "NH₂", "length_ang": 1.688, "bond_order": 0.84, "charge": -1.04, "hydrogen_bonds_accepted": 1, "angle_from_the_leaving_atom": 114}, {"atoms": "Si2–F3", "group": "F", "length_ang": 1.612, "bond_order": 0.63, "charge": -0.58, "hydrogen_bonds_accepted": 0, "angle_from_the_leaving_atom": 111}, {"atoms": "Si2–F4", "group": "F", "length_ang": 1.611, "bond_order": 0.62, "charge": -0.57, "hydrogen_bonds_accepted": 0, "angle_from_the_leaving_atom": 108}]}, {"point": "saddle 1", "what": "Between the two ends of its descents, Si2–F8 forms and H22 moves from F8 to F9.", "unstable_mode_per_cm": "114i", "that_mode_mostly_changes": ["Si2–F8"], "free_energy_at_25_C_kJ_per_mol": {"ωB97M-V": 32.1, "PBE0-D3(BJ)": 38.1, "r²SCAN-D4": 28.0, "LC-ωPBE-D3(BJ)": 38.1, "ωB97M-V in C-PCM": 38.1}, "energy_without_thermal_terms_by_ωB97M-V_kJ_per_mol": -30.9, "note": "By ωB97M-V, with the thermal terms, it lies under a neighbouring minimum, and so is no barrier from that side.", "centre": "Si2", "centre's_charge": 1.92, "centre's_neighbours": [{"atoms": "Si2–N5", "group": "N(Si)(Si), which leaves", "length_ang": 1.707, "bond_order": 0.78, "charge": -1.34, "hydrogen_bonds_accepted": 0}, {"atoms": "Si2–N1", "group": "NH₂", "length_ang": 1.702, "bond_order": 0.83, "charge": -1.02, "hydrogen_bonds_accepted": 1, "angle_from_the_leaving_atom": 125}, {"atoms": "Si2–F3", "group": "F", "length_ang": 1.614, "bond_order": 0.62, "charge": -0.58, "hydrogen_bonds_accepted": 0, "angle_from_the_leaving_atom": 112}, {"atoms": "Si2–F4", "group": "F", "length_ang": 1.637, "bond_order": 0.58, "charge": -0.6, "hydrogen_bonds_accepted": 0, "angle_from_the_leaving_atom": 103}, {"atoms": "Si2–F8", "group": "FH", "length_ang": 2.401, "bond_order": 0.13, "charge": -0.58, "hydrogen_bonds_accepted": 0, "angle_from_the_leaving_atom": 82}], "other_changing_bonds": [{"atoms": "F8–H22", "length_ang": 1.137, "bond_order": 0.41}, {"atoms": "F9–H22", "length_ang": 1.143, "bond_order": 0.41}]}, {"point": "intermediate 1", "what": "an adduct", "molecules": "Si₃H₈N₂F₃⁻ + HF + NH₄⁺ + 3 H₂O", "free_energy_at_25_C_kJ_per_mol": {"ωB97M-V": -0.6, "PBE0-D3(BJ)": -1.0, "r²SCAN-D4": -6.3, "LC-ωPBE-D3(BJ)": -1.4, "ωB97M-V in C-PCM": 5.5}, "energy_without_thermal_terms_by_ωB97M-V_kJ_per_mol": -70.9, "centre": "Si2", "centre's_charge": 1.91, "centre's_neighbours": [{"atoms": "Si2–N5", "group": "N(Si)(Si), which leaves", "length_ang": 1.75, "bond_order": 0.71, "charge": -1.33, "hydrogen_bonds_accepted": 0}, {"atoms": "Si2–N1", "group": "NH₂", "length_ang": 1.743, "bond_order": 0.74, "charge": -1.0, "hydrogen_bonds_accepted": 1, "angle_from_the_leaving_atom": 124}, {"atoms": "Si2–F3", "group": "F", "length_ang": 1.717, "bond_order": 0.48, "charge": -0.64, "hydrogen_bonds_accepted": 0, "angle_from_the_leaving_atom": 92}, {"atoms": "Si2–F4", "group": "F", "length_ang": 1.757, "bond_order": 0.44, "charge": -0.62, "hydrogen_bonds_accepted": 1, "angle_from_the_leaving_atom": 90}, {"atoms": "Si2–F8", "group": "F", "length_ang": 1.647, "bond_order": 0.59, "charge": -0.6, "hydrogen_bonds_accepted": 0, "angle_from_the_leaving_atom": 116}]}, {"point": "saddle 2", "what": "Between the two ends of its descents, H29 moves from O12 to N1.", "unstable_mode_per_cm": "855i", "that_mode_mostly_changes": ["N1–H29", "O12–H29"], "free_energy_at_25_C_kJ_per_mol": {"ωB97M-V": 2.9, "PBE0-D3(BJ)": -1.5, "r²SCAN-D4": -12.1, "LC-ωPBE-D3(BJ)": 0.2, "ωB97M-V in C-PCM": 9.0}, "energy_without_thermal_terms_by_ωB97M-V_kJ_per_mol": -59.8, "centre": "Si2", "centre's_charge": 1.92, "centre's_neighbours": [{"atoms": "Si2–N5", "group": "N(Si)(Si), which leaves", "length_ang": 1.736, "bond_order": 0.75, "charge": -1.32, "hydrogen_bonds_accepted": 0}, {"atoms": "Si2–N1", "group": "NH₂", "length_ang": 1.782, "bond_order": 0.65, "charge": -0.92, "hydrogen_bonds_accepted": 1, "angle_from_the_leaving_atom": 124}, {"atoms": "Si2–F3", "group": "F", "length_ang": 1.699, "bond_order": 0.5, "charge": -0.63, "hydrogen_bonds_accepted": 0, "angle_from_the_leaving_atom": 94}, {"atoms": "Si2–F4", "group": "F", "length_ang": 1.762, "bond_order": 0.43, "charge": -0.59, "hydrogen_bonds_accepted": 2, "angle_from_the_leaving_atom": 91}, {"atoms": "Si2–F8", "group": "F", "length_ang": 1.641, "bond_order": 0.6, "charge": -0.59, "hydrogen_bonds_accepted": 0, "angle_from_the_leaving_atom": 120}], "other_changing_bonds": [{"atoms": "N1–H29", "length_ang": 1.341, "bond_order": 0.39}, {"atoms": "O12–H29", "length_ang": 1.181, "bond_order": 0.46}]}, {"point": "intermediate 2", "what": "an adduct", "molecules": "Si₃H₉N₂F₃ + F⁻ + NH₄⁺ + 3 H₂O", "free_energy_at_25_C_kJ_per_mol": {"ωB97M-V": -27.3, "PBE0-D3(BJ)": -22.4, "r²SCAN-D4": -32.9, "LC-ωPBE-D3(BJ)": -24.1, "ωB97M-V in C-PCM": -14.2}, "energy_without_thermal_terms_by_ωB97M-V_kJ_per_mol": -107.3, "centre": "Si2", "centre's_charge": 1.94, "centre's_neighbours": [{"atoms": "Si2–N5", "group": "N(Si)(Si), which leaves", "length_ang": 1.722, "bond_order": 0.79, "charge": -1.32, "hydrogen_bonds_accepted": 0}, {"atoms": "Si2–N1", "group": "NH₃", "length_ang": 1.847, "bond_order": 0.55, "charge": -0.8, "hydrogen_bonds_accepted": 0, "angle_from_the_leaving_atom": 121}, {"atoms": "Si2–F3", "group": "F", "length_ang": 1.634, "bond_order": 0.61, "charge": -0.58, "hydrogen_bonds_accepted": 0, "angle_from_the_leaving_atom": 124}, {"atoms": "Si2–F4", "group": "F", "length_ang": 1.711, "bond_order": 0.48, "charge": -0.6, "hydrogen_bonds_accepted": 1, "angle_from_the_leaving_atom": 93}, {"atoms": "Si2–F8", "group": "F", "length_ang": 1.706, "bond_order": 0.49, "charge": -0.61, "hydrogen_bonds_accepted": 1, "angle_from_the_leaving_atom": 94}]}, {"point": "saddle 3", "what": "Between the two ends of its descents, Si2–F9 forms.", "unstable_mode_per_cm": "100i", "that_mode_mostly_changes": ["Si2–F9"], "free_energy_at_25_C_kJ_per_mol": {"ωB97M-V": -18.3, "PBE0-D3(BJ)": -4.6, "r²SCAN-D4": -21.3, "LC-ωPBE-D3(BJ)": -11.7, "ωB97M-V in C-PCM": -2.9}, "energy_without_thermal_terms_by_ωB97M-V_kJ_per_mol": -93.3, "centre": "Si2", "centre's_charge": 1.93, "centre's_neighbours": [{"atoms": "Si2–N5", "group": "N(Si)(Si), which leaves", "length_ang": 1.736, "bond_order": 0.71, "charge": -1.34, "hydrogen_bonds_accepted": 0}, {"atoms": "Si2–N1", "group": "NH₃", "length_ang": 1.889, "bond_order": 0.5, "charge": -0.77, "hydrogen_bonds_accepted": 0, "angle_from_the_leaving_atom": 105}, {"atoms": "Si2–F3", "group": "F", "length_ang": 1.65, "bond_order": 0.59, "charge": -0.59, "hydrogen_bonds_accepted": 0, "angle_from_the_leaving_atom": 109}, {"atoms": "Si2–F4", "group": "F", "length_ang": 1.676, "bond_order": 0.53, "charge": -0.6, "hydrogen_bonds_accepted": 0, "angle_from_the_leaving_atom": 99}, {"atoms": "Si2–F8", "group": "F", "length_ang": 1.693, "bond_order": 0.51, "charge": -0.59, "hydrogen_bonds_accepted": 1, "angle_from_the_leaving_atom": 98}, {"atoms": "Si2–F9", "group": "F", "length_ang": 2.697, "bond_order": 0.09, "charge": -0.67, "hydrogen_bonds_accepted": 3, "angle_from_the_leaving_atom": 174}]}, {"point": "intermediate 3", "what": "an adduct", "molecules": "Si₃H₉N₂F₄⁻ + NH₄⁺ + 3 H₂O", "free_energy_at_25_C_kJ_per_mol": {"ωB97M-V": -75.5, "PBE0-D3(BJ)": -61.8, "r²SCAN-D4": -77.4, "LC-ωPBE-D3(BJ)": -68.4, "ωB97M-V in C-PCM": -66.0}, "energy_without_thermal_terms_by_ωB97M-V_kJ_per_mol": -157.6, "centre": "Si2", "centre's_charge": 1.91, "centre's_neighbours": [{"atoms": "Si2–N5", "group": "N(Si)(Si), which leaves", "length_ang": 1.818, "bond_order": 0.6, "charge": -1.33, "hydrogen_bonds_accepted": 0}, {"atoms": "Si2–N1", "group": "NH₃", "length_ang": 1.958, "bond_order": 0.43, "charge": -0.76, "hydrogen_bonds_accepted": 0, "angle_from_the_leaving_atom": 91}, {"atoms": "Si2–F3", "group": "F", "length_ang": 1.726, "bond_order": 0.46, "charge": -0.6, "hydrogen_bonds_accepted": 1, "angle_from_the_leaving_atom": 91}, {"atoms": "Si2–F4", "group": "F", "length_ang": 1.732, "bond_order": 0.48, "charge": -0.61, "hydrogen_bonds_accepted": 1, "angle_from_the_leaving_atom": 176}, {"atoms": "Si2–F8", "group": "F", "length_ang": 1.695, "bond_order": 0.5, "charge": -0.63, "hydrogen_bonds_accepted": 0, "angle_from_the_leaving_atom": 92}, {"atoms": "Si2–F9", "group": "F", "length_ang": 1.715, "bond_order": 0.5, "charge": -0.61, "hydrogen_bonds_accepted": 1, "angle_from_the_leaving_atom": 95}]}, {"point": "saddle 4", "what": "Between the two ends of its descents, H26 moves from N10 to N5.", "unstable_mode_per_cm": "1094i", "that_mode_mostly_changes": ["N10–H26", "N5–H26"], "free_energy_at_25_C_kJ_per_mol": {"ωB97M-V": -52.3, "PBE0-D3(BJ)": -41.7, "r²SCAN-D4": -61.2, "LC-ωPBE-D3(BJ)": -50.0, "ωB97M-V in C-PCM": -40.6}, "energy_without_thermal_terms_by_ωB97M-V_kJ_per_mol": -111.2, "note": "By ωB97M-V, with the thermal terms, it lies under a neighbouring minimum, and so is no barrier from that side.", "centre": "Si2", "centre's_charge": 1.91, "centre's_neighbours": [{"atoms": "Si2–N5", "group": "NH(Si)(Si), which leaves", "length_ang": 1.896, "bond_order": 0.52, "charge": -1.19, "hydrogen_bonds_accepted": 0}, {"atoms": "Si2–N1", "group": "NH₃", "length_ang": 1.925, "bond_order": 0.48, "charge": -0.76, "hydrogen_bonds_accepted": 0, "angle_from_the_leaving_atom": 179}, {"atoms": "Si2–F3", "group": "F", "length_ang": 1.71, "bond_order": 0.48, "charge": -0.61, "hydrogen_bonds_accepted": 1, "angle_from_the_leaving_atom": 91}, {"atoms": "Si2–F4", "group": "F", "length_ang": 1.718, "bond_order": 0.48, "charge": -0.6, "hydrogen_bonds_accepted": 1, "angle_from_the_leaving_atom": 92}, {"atoms": "Si2–F8", "group": "F", "length_ang": 1.688, "bond_order": 0.51, "charge": -0.64, "hydrogen_bonds_accepted": 0, "angle_from_the_leaving_atom": 91}, {"atoms": "Si2–F9", "group": "F", "length_ang": 1.697, "bond_order": 0.5, "charge": -0.63, "hydrogen_bonds_accepted": 0, "angle_from_the_leaving_atom": 92}], "other_changing_bonds": [{"atoms": "N5–H26", "length_ang": 1.271, "bond_order": 0.45}, {"atoms": "N10–H26", "length_ang": 1.348, "bond_order": 0.39}]}, {"point": "intermediate 4", "what": "an adduct", "molecules": "Si₃H₁₀N₂F₄ + NH₃ + 3 H₂O", "free_energy_at_25_C_kJ_per_mol": {"ωB97M-V": -48.7, "PBE0-D3(BJ)": -35.7, "r²SCAN-D4": -49.1, "LC-ωPBE-D3(BJ)": -42.8, "ωB97M-V in C-PCM": -41.2}, "energy_without_thermal_terms_by_ωB97M-V_kJ_per_mol": -125.8, "centre": "Si2", "centre's_charge": 1.95, "centre's_neighbours": [{"atoms": "Si2–N5", "group": "NH(Si)(Si), which leaves", "length_ang": 1.988, "bond_order": 0.43, "charge": -1.1, "hydrogen_bonds_accepted": 0}, {"atoms": "Si2–N1", "group": "NH₃", "length_ang": 1.931, "bond_order": 0.47, "charge": -0.76, "hydrogen_bonds_accepted": 0, "angle_from_the_leaving_atom": 90}, {"atoms": "Si2–F3", "group": "F", "length_ang": 1.693, "bond_order": 0.5, "charge": -0.62, "hydrogen_bonds_accepted": 0, "angle_from_the_leaving_atom": 88}, {"atoms": "Si2–F4", "group": "F", "length_ang": 1.695, "bond_order": 0.5, "charge": -0.61, "hydrogen_bonds_accepted": 1, "angle_from_the_leaving_atom": 88}, {"atoms": "Si2–F8", "group": "F", "length_ang": 1.682, "bond_order": 0.53, "charge": -0.62, "hydrogen_bonds_accepted": 0, "angle_from_the_leaving_atom": 88}, {"atoms": "Si2–F9", "group": "F", "length_ang": 1.677, "bond_order": 0.54, "charge": -0.63, "hydrogen_bonds_accepted": 0, "angle_from_the_leaving_atom": 179}]}, {"point": "saddle 5", "what": "Between the two ends of its descents, Si2–N5 breaks.", "unstable_mode_per_cm": "58i", "that_mode_mostly_changes": ["Si2–N5"], "free_energy_at_25_C_kJ_per_mol": {"ωB97M-V": -33.7, "PBE0-D3(BJ)": -22.6, "r²SCAN-D4": -36.9, "LC-ωPBE-D3(BJ)": -21.8, "ωB97M-V in C-PCM": -32.8}, "energy_without_thermal_terms_by_ωB97M-V_kJ_per_mol": -96.2, "centre": "Si2", "centre's_charge": 2.04, "centre's_neighbours": [{"atoms": "Si2–N5", "group": "NH(Si)(Si), which leaves", "length_ang": 3.042, "bond_order": 0.06, "charge": -1.18, "hydrogen_bonds_accepted": 0}, {"atoms": "Si2–N1", "group": "NH₃", "length_ang": 1.889, "bond_order": 0.5, "charge": -0.79, "hydrogen_bonds_accepted": 0, "angle_from_the_leaving_atom": 86}, {"atoms": "Si2–F3", "group": "F", "length_ang": 1.625, "bond_order": 0.6, "charge": -0.6, "hydrogen_bonds_accepted": 0, "angle_from_the_leaving_atom": 179}, {"atoms": "Si2–F4", "group": "F", "length_ang": 1.64, "bond_order": 0.58, "charge": -0.59, "hydrogen_bonds_accepted": 0, "angle_from_the_leaving_atom": 73}, {"atoms": "Si2–F8", "group": "F", "length_ang": 1.656, "bond_order": 0.58, "charge": -0.61, "hydrogen_bonds_accepted": 0, "angle_from_the_leaving_atom": 84}, {"atoms": "Si2–F9", "group": "F", "length_ang": 1.643, "bond_order": 0.58, "charge": -0.6, "hydrogen_bonds_accepted": 0, "angle_from_the_leaving_atom": 74}], "other_imaginary_modes_counted_as_real_per_cm": ["10i"]}, {"point": "the products' complex", "molecules": "SiH₄NOF₄⁻ + Si₂H₇N + NH₄⁺ + 2 H₂O", "free_energy_at_25_C_kJ_per_mol": {"ωB97M-V": -106.2, "PBE0-D3(BJ)": -92.4, "r²SCAN-D4": -110.5, "LC-ωPBE-D3(BJ)": -98.8, "ωB97M-V in C-PCM": -100.4}, "energy_without_thermal_terms_by_ωB97M-V_kJ_per_mol": -182.0, "centre": "Si2", "centre's_charge": 1.95, "centre's_neighbours": [{"atoms": "Si2–N5", "group": "NH(Si)(Si), which leaves", "length_ang": 3.963, "bond_order": 0, "charge": -1.19, "hydrogen_bonds_accepted": 1}, {"atoms": "Si2–N1", "group": "NH₃", "length_ang": 1.957, "bond_order": 0.44, "charge": -0.76, "hydrogen_bonds_accepted": 0}, {"atoms": "Si2–F3", "group": "F", "length_ang": 1.698, "bond_order": 0.51, "charge": -0.65, "hydrogen_bonds_accepted": 0}, {"atoms": "Si2–F4", "group": "F", "length_ang": 1.706, "bond_order": 0.48, "charge": -0.63, "hydrogen_bonds_accepted": 1}, {"atoms": "Si2–F8", "group": "F", "length_ang": 1.699, "bond_order": 0.51, "charge": -0.65, "hydrogen_bonds_accepted": 0}, {"atoms": "Si2–F9", "group": "F", "length_ang": 1.74, "bond_order": 0.45, "charge": -0.61, "hydrogen_bonds_accepted": 1}, {"atoms": "Si2–O12", "group": "OH", "length_ang": 1.733, "bond_order": 0.6, "charge": -0.9, "hydrogen_bonds_accepted": 1}]}], "net_reaction": {"about": "That bond's reaction with the neutral reagent, between separate molecules in the continuum with no explicit water, each at 1 mol/L but for water, which is pure. Against eight measured equilibria, ωB97M-V's net reactions are 28 kJ/mol (109%) too favourable for the four in which HF replaces a borate's OH, and 6 (47%) off on average for the rest. Against the NBS tables (Wagman et al., J. Phys. Chem. Ref. Data 11, Suppl. 2, 1982), ωB97M-V in SMD hydrates a lone HF 14 kJ/mol (43%) too weakly, and a water 4 kJ/mol (16%) too strongly, which by itself makes the side with HF too high.", "smiles": "F + N[Si](F)(F)N([SiH3])[SiH3] >> N[Si](F)(F)F + [SiH3]N[SiH3]", "free_energy_at_25_C_kJ_per_mol": {"ωB97M-V": -66.1, "PBE0-D3(BJ)": -62.6, "r²SCAN-D4": -72.3, "LC-ωPBE-D3(BJ)": -59.6, "CCSD(T)": -68.0, "ωB97M-V in C-PCM": -67.3}, "energy_without_thermal_terms_by_ωB97M-V_kJ_per_mol": -51.6}, "other_saddles_or_held_points": {"about": "These are the structures' own B3LYP-D4 energies, with no thermal terms, above the reactants' complex. None is on the paths above.", "list": [{"between": ["the products' complex", "an adduct"], "is_a_saddle": true, "energy_kJ_per_mol": -50.7, "changing_bonds_ang": ["Si–N 2.73"]}, {"between": ["intermediate 2", "an adduct"], "is_a_saddle": true, "energy_kJ_per_mol": -39.9, "changing_bonds_ang": ["Si–O 2.83"]}, {"between": ["an adduct", "an adduct"], "is_a_saddle": true, "energy_kJ_per_mol": -30.9, "changing_bonds_ang": ["Si–F 2.35"]}, {"between": ["intermediate 2", "an adduct"], "is_a_saddle": true, "energy_kJ_per_mol": -29.8, "changing_bonds_ang": ["Si–O 2.85"]}, {"between": ["intermediate 4", "an adduct"], "is_a_saddle": true, "energy_kJ_per_mol": -23.4, "changing_bonds_ang": ["N–H 1.40", "N–H 1.22"]}, {"between": ["an adduct", "an adduct"], "is_a_saddle": true, "energy_kJ_per_mol": -20.7, "changing_bonds_ang": ["O–H 1.24", "O–H 1.18"]}, {"between": ["the products' complex", "an adduct"], "is_a_saddle": true, "energy_kJ_per_mol": -18.3, "changing_bonds_ang": ["Si–N 2.52"]}, {"between": ["an adduct", "an adduct"], "is_a_saddle": true, "energy_kJ_per_mol": -11.8, "changing_bonds_ang": ["N–H 1.26", "F–H 1.11", "O–H 1.25", "O–H 1.28"]}, {"between": ["the reactants' complex", "intermediate 2"], "is_a_saddle": true, "energy_kJ_per_mol": 20.9, "changing_bonds_ang": ["Si–F 2.87"]}, {"between": ["the reactants' complex", "an adduct"], "is_a_saddle": false, "energy_kJ_per_mol": 25.2, "changing_bonds_ang": ["Si–O 3.37"]}]}, "starts_in_the_search": 9936, "series": ["Si–N(SiH₃)₂, with NH₂ or F on the centre, in which what changes is the number of F groups on the centre", "Si(NH₂)F₂–N(SiH₃)₂ with each etchant"], "structures_ang": {"the separate cluster": ["N 1.735 1.471 -0.707", "Si 0.326 1.342 0.193", "F 0.452 1.795 1.737", "F -0.692 2.445 -0.391", "N -0.315 -0.230 0.157", "Si -1.493 -0.810 1.329", "Si 0.149 -1.332 -1.137", "H 2.007 2.350 -1.144", "H 2.539 0.867 -0.544", "H -1.907 0.328 2.180", "H -2.674 -1.357 0.619", "H -0.908 -1.881 2.170", "H 1.595 -1.646 -1.083", "H -0.629 -2.575 -0.913", "H -0.184 -0.768 -2.466"], "the reactants' complex": ["N -0.135 1.757 1.165", "Si 0.237 2.709 -0.178", "F 1.053 4.035 0.241", "F -1.122 3.324 -0.787", "N 1.024 1.872 -1.426", "Si 2.684 1.314 -1.242", "Si 0.238 1.589 -2.977", "F 1.419 -0.627 1.503", "F 0.368 -1.473 3.364", "N -0.062 -1.670 -0.532", "O -2.097 -2.070 2.316", "O -1.236 -4.018 0.588", "O -2.232 -0.029 0.392", "H -0.395 2.215 2.040", "H 0.467 0.940 1.349", "H 3.144 1.721 0.104", "H 2.754 -0.158 -1.388", "H 3.543 1.936 -2.278", "H 0.022 2.857 -3.713", "H -1.062 0.907 -2.782", "H 1.156 0.718 -3.749", "H 0.877 -1.079 2.504", "H -0.370 -2.624 -0.250", "H 0.377 -1.693 -1.457", "H -0.894 -1.054 -0.536", "H 0.605 -1.298 0.183", "H -1.253 -1.846 2.764", "H -2.233 -1.339 1.673", "H -1.589 -3.405 1.284", "H -0.636 -4.617 1.059", "H -1.619 0.689 0.687", "H -3.033 0.417 0.078"], "saddle 1": ["N -2.360 1.156 -0.146", "Si -0.831 0.900 -0.846", "F -0.253 -0.586 -0.588", "F -1.239 0.717 -2.420", "N 0.411 2.069 -0.913", "Si 0.697 3.259 0.340", "Si 1.462 2.112 -2.316", "F -0.344 1.007 1.502", "F 0.897 -0.707 2.354", "N 2.295 -1.695 0.187", "O -0.963 -2.729 1.871", "O -3.206 -1.428 0.839", "O 0.497 -3.830 -0.158", "H -3.083 1.529 -0.762", "H -2.410 1.588 0.774", "H -0.560 3.658 1.008", "H 1.716 2.841 1.331", "H 1.241 4.456 -0.358", "H 2.766 2.678 -1.896", "H 0.911 2.953 -3.407", "H 1.668 0.736 -2.825", "H 0.286 0.162 1.930", "H 3.253 -2.000 0.385", "H 1.875 -1.252 1.032", "H 2.305 -1.021 -0.585", "H 1.697 -2.519 -0.069", "H -0.331 -2.022 2.117", "H -1.749 -2.254 1.511", "H -3.563 -1.939 0.097", "H -2.953 -0.556 0.447", "H -0.113 -3.483 0.544", "H -0.018 -3.802 -0.979"], "intermediate 1": ["N -1.664 0.965 -0.748", "Si -0.264 1.359 -1.711", "F -1.022 0.691 -3.100", "F 0.476 2.098 -0.300", "N 1.118 0.300 -1.890", "Si 2.654 0.744 -1.205", "Si 0.966 -1.144 -2.853", "F -0.169 2.820 -2.464", "F -3.006 -1.496 2.148", "N 0.513 0.734 2.152", "O 0.958 -1.978 1.232", "O -1.569 -1.562 0.277", "O -2.058 0.742 3.317", "H -2.544 0.868 -1.252", "H -1.813 1.506 0.102", "H 2.994 2.164 -1.465", "H 2.762 0.496 0.255", "H 3.698 -0.086 -1.862", "H -0.279 -1.887 -2.550", "H 2.104 -2.036 -2.507", "H 1.034 -0.902 -4.317", "H 1.215 1.087 2.810", "H -0.435 0.765 2.597", "H 0.746 -0.242 1.887", "H 0.516 1.321 1.299", "H -0.647 -1.751 0.581", "H 1.659 -2.153 0.583", "H 1.030 -2.694 1.883", "H -1.550 -0.629 -0.122", "H -2.342 -1.539 1.287", "H -2.595 1.492 3.016", "H -2.486 -0.052 2.922"], "saddle 2": ["N -0.238 -1.240 -1.115", "Si -0.868 -0.958 0.527", "F -1.339 -2.587 0.647", "F -0.239 0.683 0.406", "N -2.464 -0.359 0.856", "Si -3.736 -1.506 1.218", "Si -2.783 1.361 0.794", "F 0.191 -1.181 1.761", "F 3.426 -1.297 0.812", "N 2.378 0.930 1.591", "O 2.776 0.745 -2.669", "O 2.258 -1.509 -1.331", "O 0.809 2.300 -1.577", "H -0.375 -0.441 -1.740", "H -0.647 -2.061 -1.569", "H -3.434 -2.332 2.412", "H -4.965 -0.731 1.518", "H -4.044 -2.402 0.077", "H -2.444 1.952 -0.524", "H -2.081 2.120 1.858", "H -4.239 1.554 1.002", "H 2.845 0.005 1.296", "H 2.915 1.728 1.236", "H 2.333 0.992 2.613", "H 1.420 0.963 1.210", "H 2.750 -1.445 -0.414", "H 3.625 1.159 -2.450", "H 2.087 1.352 -2.297", "H 1.091 -1.406 -1.180", "H 2.523 -0.691 -1.845", "H 0.121 2.553 -2.211", "H 0.351 1.750 -0.912"], "intermediate 2": ["N -0.502 -1.272 -0.194", "Si -0.846 0.475 0.297", "F 0.187 1.584 -0.317", "F 0.231 0.243 1.605", "N -2.167 0.872 1.329", "Si -3.771 1.070 0.643", "Si -1.890 1.063 3.053", "F -1.783 0.598 -1.123", "F 1.407 -1.291 -2.065", "N 2.814 0.884 -1.419", "O 2.947 -2.509 -0.281", "O -0.431 -0.096 -3.617", "O 3.005 -0.178 1.219", "H -0.187 -1.856 0.587", "H -1.321 -1.726 -0.613", "H -4.711 1.283 1.769", "H -3.867 2.245 -0.256", "H -4.211 -0.142 -0.089", "H -0.847 2.076 3.338", "H -3.158 1.542 3.654", "H -1.528 -0.213 3.715", "H 0.260 -1.311 -0.933", "H 2.078 -0.020 1.476", "H 2.270 0.066 -1.802", "H 3.008 0.672 -0.415", "H 3.692 1.008 -1.933", "H 2.457 -3.262 0.080", "H 2.367 -2.139 -0.994", "H -1.025 0.232 -2.921", "H 0.277 -0.561 -3.112", "H 2.252 1.738 -1.486", "H 2.994 -1.074 0.803"], "saddle 3": ["N -0.973 -1.813 -0.036", "Si -0.380 -0.173 0.688", "F 0.815 0.965 0.679", "F 0.526 -1.099 1.751", "N -1.637 0.335 1.772", "Si -2.818 1.494 1.219", "Si -1.672 -0.306 3.393", "F -0.994 0.518 -0.730", "F 1.410 -1.186 -1.057", "N 2.775 1.045 -1.424", "O 2.843 -2.600 0.635", "O 0.372 2.081 -2.560", "O 0.627 -0.663 -3.564", "H -1.094 -2.544 0.672", "H -1.851 -1.729 -0.558", "H -3.651 1.898 2.378", "H -2.176 2.713 0.667", "H -3.717 0.931 0.180", "H -0.507 0.130 4.203", "H -2.904 0.180 4.060", "H -1.705 -1.790 3.389", "H -0.243 -2.127 -0.691", "H 0.901 -0.928 -2.654", "H 2.316 0.115 -1.216", "H 3.120 1.471 -0.560", "H 3.555 0.925 -2.079", "H 2.377 -2.394 1.460", "H 2.332 -2.084 -0.040", "H 0.031 2.963 -2.770", "H -0.222 1.719 -1.873", "H 2.047 1.651 -1.850", "H 0.498 0.300 -3.485"], "intermediate 3": ["N -1.887 -1.825 0.027", "Si -1.060 -0.088 0.388", "F 0.309 -0.618 -0.520", "F -0.353 -0.859 1.769", "N -1.815 0.617 -1.108", "Si -0.961 0.534 -2.605", "Si -3.346 1.401 -0.969", "F -2.401 0.319 1.343", "F -0.234 1.351 0.824", "N 2.339 1.600 -0.185", "O 2.303 -2.415 -0.100", "O 1.712 -0.100 3.336", "O 3.594 -0.389 1.312", "H -1.687 -2.518 0.755", "H -2.905 -1.750 -0.042", "H -1.773 1.195 -3.663", "H 0.355 1.229 -2.589", "H -0.720 -0.859 -3.070", "H -4.440 0.487 -0.538", "H -3.347 2.563 -0.039", "H -3.742 1.929 -2.303", "H -1.562 -2.223 -0.859", "H 3.005 -0.289 2.097", "H 1.365 1.603 0.174", "H 2.888 0.867 0.340", "H 2.325 1.376 -1.185", "H 2.000 -3.147 0.459", "H 1.511 -1.852 -0.232", "H 0.923 -0.302 2.786", "H 1.602 0.825 3.602", "H 2.767 2.522 -0.053", "H 3.237 -1.182 0.849"], "saddle 4": ["N -2.367 0.846 -0.250", "Si -0.553 0.685 0.375", "F -0.977 -0.832 1.042", "F -0.206 2.219 -0.319", "N 1.228 0.502 0.998", "Si 2.442 1.465 0.123", "Si 1.418 0.561 2.767", "F -0.152 -0.057 -1.087", "F -1.026 1.453 1.812", "N 1.821 -1.972 0.377", "O -2.989 -1.371 -2.118", "O -0.381 2.721 -3.029", "O -1.490 -3.037 -0.481", "H -3.038 0.785 0.521", "H -2.536 1.744 -0.712", "H 2.276 1.321 -1.335", "H 3.769 0.916 0.504", "H 2.402 2.887 0.530", "H 1.321 1.944 3.282", "H 0.445 -0.329 3.429", "H 2.786 0.059 3.058", "H -2.619 0.105 -0.929", "H -0.677 -3.334 -0.918", "H 1.534 -2.156 -0.587", "H 1.313 -2.626 0.979", "H 1.524 -0.698 0.701", "H -2.497 -2.050 -1.598", "H -3.910 -1.672 -2.114", "H -0.292 2.503 -2.080", "H -0.182 1.890 -3.486", "H 2.819 -2.183 0.457", "H -1.211 -2.288 0.086"], "intermediate 4": ["N 0.259 -1.642 -0.438", "Si -0.679 -1.580 1.249", "F 0.738 -2.162 1.968", "F -2.008 -0.894 0.449", "N -0.013 0.266 1.565", "Si -1.158 1.306 2.508", "Si 1.667 0.345 2.237", "F -1.458 -1.488 2.737", "F -1.238 -3.132 0.947", "N 1.986 0.525 -2.727", "O -1.234 -1.102 -2.940", "O 0.472 1.723 -0.834", "O -2.112 1.101 -1.493", "H -0.358 -1.524 -1.261", "H 0.706 -2.558 -0.537", "H -0.879 1.090 3.942", "H -0.817 2.701 2.145", "H -2.560 1.031 2.162", "H 1.978 1.791 2.354", "H 2.594 -0.276 1.273", "H 1.707 -0.262 3.578", "H 1.010 -0.956 -0.553", "H -2.278 0.486 -0.754", "H 2.425 1.185 -3.373", "H 1.388 -0.085 -3.290", "H 0.077 0.750 0.639", "H -1.618 -0.280 -2.549", "H -1.999 -1.667 -3.125", "H 1.075 1.303 -1.537", "H 0.798 2.623 -0.692", "H 2.737 -0.063 -2.355", "H -1.208 1.446 -1.294"], "saddle 5": ["N 0.965 -1.394 -0.317", "Si 0.424 -0.978 1.445", "F 1.909 -1.224 2.056", "F 0.370 0.590 0.965", "N -2.333 -0.491 0.254", "Si -3.301 -1.797 0.864", "Si -2.610 1.202 0.537", "F -0.315 -0.575 2.870", "F -0.331 -2.437 1.465", "N 3.418 1.869 1.111", "O -0.981 -0.698 -2.388", "O 2.780 0.658 -1.219", "O 0.532 1.572 -2.485", "H 0.204 -1.305 -1.017", "H 1.317 -2.353 -0.388", "H -3.188 -1.871 2.340", "H -4.748 -1.615 0.553", "H -2.858 -3.065 0.241", "H -1.740 1.995 -0.360", "H -2.346 1.542 1.955", "H -4.024 1.585 0.261", "H 1.714 -0.754 -0.647", "H 0.094 2.185 -1.875", "H 3.601 1.165 1.829", "H 2.611 2.410 1.432", "H -1.982 -0.663 -0.698", "H -0.459 0.134 -2.521", "H -0.959 -1.167 -3.235", "H 3.581 0.542 -1.750", "H 3.068 1.133 -0.366", "H 4.219 2.505 1.109", "H 1.365 1.301 -2.022"], "the products' complex": ["N -0.252 -3.294 0.069", "Si 0.167 -1.906 1.383", "F -0.397 -2.994 2.558", "F -1.413 -1.310 1.138", "N -1.700 0.713 -0.932", "Si -3.247 1.490 -0.880", "Si -0.625 0.595 -2.291", "F 1.735 -2.551 1.496", "F 0.687 -0.950 0.026", "N 0.156 1.829 1.264", "O 3.212 -0.109 -0.407", "O 0.489 -0.626 2.506", "O 2.666 2.520 0.118", "H -1.594 -0.052 -0.251", "H -0.150 -2.958 -0.893", "H -3.166 2.763 -1.637", "H -3.599 1.769 0.535", "H -4.346 0.676 -1.468", "H -0.483 -0.802 -2.771", "H 0.724 1.135 -1.996", "H -1.216 1.415 -3.380", "H 0.361 -4.108 0.168", "H 1.061 2.145 0.848", "H -0.209 2.552 1.890", "H -1.214 -3.631 0.167", "H -0.527 1.652 0.506", "H 2.313 -0.483 -0.273", "H 3.431 -0.303 -1.331", "H 1.367 -0.696 2.906", "H 0.304 0.929 1.794", "H 2.926 1.600 -0.142", "H 2.540 2.990 -0.720"]}, "run_times": ["search by a learned potential (OrbMol-v2) plus a model of solvation (32 atoms): 716 s on 32 vCPUs (Intel Xeon).", "convergence of saddles, with the descents to their ends, by B3LYP-D4 in C-PCM water, in PySCF, 14 runs (32 atoms): 401 to 1,295 s each on 16 vCPUs (AMD EPYC, Intel Xeon).", "relaxation of the lowest candidates by B3LYP-D4 in C-PCM water, in PySCF, 7 runs (32 atoms): 430 to 670 s each on 16 vCPUs (AMD EPYC, Intel Xeon).", "vibrations by B3LYP-D4 in C-PCM water, in PySCF, 11 runs (32 atoms): 740 to 1,851 s each on 32 vCPUs (AMD EPYC, Intel Xeon).", "def2-TZVPD single points in PySCF, in four functionals in SMD water, and in ωB97M-V also in C-PCM and a vacuum, 17 runs (32 atoms): 611 to 1,111 s each on 8 vCPUs (AMD EPYC, Intel Xeon).", "search by a learned potential (OrbMol-v2) plus a model of solvation, 2 runs (15 to 17 atoms): 185 to 483 s each on 16 vCPUs (AMD EPYC).", "relaxation of the lowest candidates by B3LYP-D4 in C-PCM water, in PySCF, 5 runs (2 to 17 atoms): 12 to 172 s each on 4 vCPUs (AMD EPYC).", "vibrations by B3LYP-D4 in C-PCM water, in PySCF, 2 runs (15 to 17 atoms): 161 to 190 s each on 16 vCPUs (AMD EPYC).", "search by a learned potential (OrbMol-v2) plus a model of solvation, 3 runs (2 to 10 atoms): 11 to 133 s each on 4 vCPUs (AMD EPYC).", "vibrations by B3LYP-D4 in C-PCM water, in PySCF, 3 runs (2 to 10 atoms): 7 to 86 s each on 4 vCPUs (AMD EPYC).", "def2-TZVPD single points in PySCF, in four functionals in SMD water, and in ωB97M-V also in C-PCM and a vacuum, 5 runs (2 to 17 atoms): 11 to 171 s each on 4 vCPUs (AMD EPYC)."]}